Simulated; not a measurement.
{"formula": "Pd3Si", "space_group": "Pnma", "property": "Seebeck coefficient against doping and temperature", "of": {"carriers": "electrons"}, "method": {"name": "Boltzmann equation at a constant relaxation time, on HSE06's bands with spin–orbit coupling, as our own script fitted them to its levels and r²SCAN's", "program": "The DFT code and BoltzTraP2 26.3.1", "known_error": "In our tests on five undoped semimetals at 300 K, it had the wrong sign in two, and missed the measured coefficients by 8 to 79 μV/K, while it gave another, Fe₂VAl, a false gap of about 1 eV. In later tests with the DFT code on ScAs and WSi₂, whose bands overlap by over 1 eV, it had the right signs, and missed their small coefficients by up to 7 μV/K. Our only test on a doped crystal whose bands overlap by over 0.1 eV in r²SCAN was Cu₃SbSe₄, which is really a semiconductor, and there it missed measured coefficients by up to 370 μV/K."}, "notes": ["Each mass is that of one parabolic band with as many electrons and the same conductivity or Seebeck coefficient. Those are of the electrons alone, and count the undoped crystal's own among them.", "The values without an axis are for grains of all orientations side by side.", "While one sign of carrier conducts, the coefficient depends on how the relaxation time changes with energy, and not on its length. The second set of values has scattering in proportion to the density of states, which in doped crystals missed measurements by more, nearly always falling short, and sometimes had the wrong sign. Among undoped semimetals it had the measured sign in CoSi, NbP, NbAs, TaAs and ScAs, but on r²SCAN's bands not in Fe₂VAl.", "Doping only moves the Fermi level in the static crystal's bands, which is crude at 10²¹ per cm³. Phonon drag and polarons are left out, and whether the crystal can be so doped or so heated isn't calculated."], "caution": "Some of these results are doubtful; see the notes after them.", "structure": {"cell": {"a": 5.829, "b": 7.549, "c": 5.276}, "sites": [["Pd", "4c", 0.0055, 0.25, 0.0973], ["Pd", "8d", 0.1777, 0.0525, 0.6759], ["Si", "4c", 0.393, 0.25, 0.9692]], "relaxed_in": "r²SCAN", "starting_structure": "a calculated one from the Materials Project"}, "values": {"seebeck_coefficient_microvolt_per_K": null}, "ground_state": {"method": "r²SCAN", "program": "dft", "energy_above_hull_meV_per_atom": 0, "magnetic_order": "none"}, "notes_on_the_results": {"notes": ["The interpolation misses further points by about 13 meV, which is more than our check allows. So the figures are only a guide, and aren't counted as this crystal's values.", "The bands are r²SCAN's, corrected by a fit to HSE06's own levels at 52 k-points. Near the edges the fit misses a point that is left out of it by about 7 meV, on average.", "The bands have an overlap of 0.87 eV, against an overlap of 0.72 eV in r²SCAN with spin–orbit coupling. A narrow gap or an overlap can change much with the method, and these results with it. HSE06 was made self-consistent on a thin k-mesh, which can widen a narrow gap by about 0.05 eV.", "Within 0.3 eV of their bottom, the conduction bands have minima at a point near k = (0, 0, 0.15) (2 valleys). Here k is in the reciprocal axes of the conventional cell. Valleys with a barrier of under 15 meV between them count as one.", "BoltzTraP2 interpolated the bands from 768 k-points that symmetry leaves distinct, and misses further points in and around the overlap by about 13 meV.", "If the real crystal has a gap, even HSE06 may leave it too narrow or closed, since the structure was relaxed without one, which can move the bonds that set it.", "The undoped crystal's own electrons and holes change the coefficient by 10 μV/K or more up to 10²¹ per cm³ at 300 K, up to 10²¹ at 600 K and up to 10²¹ at 900 K, and the second set's often at heavier doping and lower temperature too. Those values, of which some even have their sign reversed, hang on the overlap, and on giving electrons and holes the same relaxation time.", "The undoped values hang on the overlap, and the coefficient above all on the assumption that electrons and holes have the same relaxation time. At 600 K the two sets disagree even in its sign, so the bands alone don't settle it.", "The highest power factor is sought among the dopings of 10¹⁷ to 10²¹ per cm³ that give the coefficient the carriers' own sign, and leave the Fermi level within 0.5 eV of the overlap. At 300 and 900 K it is still rising at one of those limits. At 300, 600 and 900 K its coefficient is under 100 μV/K in size, so the carriers' own conduction of heat would leave a poor thermoelectric.", "The remaining notes are on the crystal's structure and ground state.", "Learned potentials relaxed some other structures of this formula and put them higher, and DFT didn't calculate them, so one may still be lower."]}, "run_times": {"this_property": ["r²SCAN+SOC single point with band energies, 18 runs (16 atoms, 240 k-points): from 36 s (bands at 10 k-points) to 74 s (bands at 64 k-points) on 16 vCPUs (AMD EPYC), summing to 17 min.", "Gaussian-process model of a hybrid's correction to the bands, 4 runs: 2 to 4 s each on 4 vCPUs (AMD EPYC), summing to 11 s.", "HSE06+SOC single point with band energies, 7 runs (16 atoms, 24 k-points, bands at 6 k-points, light settings): 4.4 to 5.8 min each on 32 vCPUs (AMD EPYC), summing to 35 min.", "BoltzTraP2, band interpolation and Boltzmann transport (16 atoms, 16 bands, 768 irreducible k-points): 30 s on 4 vCPUs (AMD EPYC).", "BoltzTraP2, band interpolation and search for valleys (16 atoms, 16 bands, 768 irreducible k-points): 23 s on 4 vCPUs (AMD EPYC).", "Together these used 24 vCPU-hours."]}}